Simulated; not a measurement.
{"formula": "K4PtO4", "space_group": "C2/m", "property": "effective masses", "method": {"name": "r²SCAN without spin–orbit coupling or phonons, as the bare bands' conductivity masses, averaged over each edge's carriers at 300 K", "program": "The DFT code and BoltzTraP2 26.3.1"}, "notes": ["A carrier's mass is the harmonic mean over directions.", "The distance to the next band is the least at one k-point, among the states within 0.1 eV of the edge.", "The masses are averaged over magnetic domains.", "Spin–orbit coupling on its heavy atoms can change the masses markedly.", "The moments are held in their order, which a real crystal may have lost at 300 K. Another order, even of nearly the same energy, can halve or double a heavy mass.", "Values are capped at 50 mₑ. A heavier mass is only rough, and the interpolation's noise can make it far too light.", "The remaining notes are on the crystal's structure and ground state.", "The magnetic orders were compared without spin–orbit coupling, which is strong on Pt, and can change which is lowest.", "r²SCAN can choose the wrong magnetic order, or give one to a crystal that really has none."], "caution": "Some of these results are doubtful; see the notes after them.", "structure": {"cell": {"a": 9.027, "b": 6.314, "c": 6.11, "beta": 104.78}, "sites": [["K", "4i", 0.1901, 0, 0.5867], ["K", "4i", 0.3762, 0, 0.1385], ["Pt", "2a", 0, 0, 0], ["O", "8j", 0.1093, 0.2163, 0.2033]], "relaxed_in": "r²SCAN", "starting_structure": "a calculated one, made by putting other elements into a structure from the Materials Project or the Crystallography Open Database and relaxing it with the learned potential PET-OMat"}, "values": {"electron_mass_mₑ": 34, "electron_masses_by_direction_mₑ": {"at 25° from the normal to the ab plane": 17, "along b": "over 50", "at 4° from [10−1]": "over 50"}, "electron_density_of_states_mass_mₑ": 15, "effective_density_of_conduction_states_at_300_K_per_cm3": 1.5e+21, "distance_to_the_next_conduction_band_of_its_spin_eV": 0.16, "hole_mass_mₑ": 30, "hole_masses_by_direction_mₑ": {"along a": 17, "along b": 29, "normal to the ab plane": "over 50"}, "hole_density_of_states_mass_mₑ": 17, "effective_density_of_valence_states_at_300_K_per_cm3": 1.7e+21, "distance_to_the_next_valence_band_of_its_spin_eV": 0.22}, "ground_state": {"method": "r²SCAN", "program": "dft", "energy_above_hull_meV_per_atom": 0, "magnetic_order": "antiferromagnetic"}, "notes_on_the_results": {"notes": ["Electrons: 16.9 mₑ at 25° from the normal to the ab plane, 59 along b and 81 at 4° from [10−1], with a harmonic mean of 33.9. Their density-of-states mass, with all bands and valleys, is 15.0 mₑ. At the edge's own wavevector, the next band of its spin lies 0.31 eV higher. Among the states within 0.1 eV of the edge, that vertical distance falls to about 0.16 eV.", "Holes: 16.6 mₑ along a, 29.2 along b and 140 normal to the ab plane, with a harmonic mean of 29.6. Their density-of-states mass, with all bands and valleys, is 16.9 mₑ. At the edge's own wavevector, the next band of its spin lies 0.25 eV lower. Among the states within 0.1 eV of the edge, that vertical distance falls to about 0.22 eV.", "The gap of these bands, 0.31 eV, is well under HSE06's, 1.51, but HSE06 can overstate the gaps of such compounds, so either may be the nearer.", "The real crystal may be a metal, without these band edges.", "The magnetic cell is twice as large as the crystal's primitive cell. That folds the bands, so the next band can be the same one, brought from another wavevector.", "The remaining notes are on the crystal's structure and ground state.", "In its magnetic order, a distortion strains the crystal by up to 1.2% and shifts atoms by up to 0.04 Å, which is averaged out in the structure that is given.", "Without a U, the gap in r²SCAN of a compound with moments on an open d shell can be several times too narrow."], "on_the_method": {"known_error": "We have no test on magnets or on bands as narrow as its electrons' and holes', whose masses depend strongly on the functional, and whose real carriers often hop as small polarons."}}, "run_times": {"this_property": ["r²SCAN single point with band energies, 5 runs (18 atoms, 288 k-points, spin-polarised): from 32 s (bands at 1 k-point) to 72 s (bands at 86 k-points) on 16 vCPUs, summing to 4.2 min.", "BoltzTraP2, band interpolation and Boltzmann transport (18 atoms, 10 bands, 93 irreducible k-points): 3 s on 4 vCPUs (AMD EPYC).", "Together these used 68 vCPU-minutes."]}}